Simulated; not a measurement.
{"formula": "Pb4Zr3TiO12", "space_group": "Cm", "property": "quasiparticle band gap", "method": {"name": "G₀W₀ from r²SCAN with the DFT code's correction for the incomplete basis, without phonons or spin–orbit coupling, but for the values that name the coupling", "program": "The DFT code, with the basis correction from", "known_error": "In our tests on 28 compounds of Ti, V or Cr, G₀W₀ from r²SCAN with the basis correction and the self-energy's diagonal alone missed 9 measured band gaps by 0.3 eV on average (by 6% in the median) and by 0.9 at worst, and was too wide in 7 and too narrow in 2. It lay from 0.27 eV below to 2.61 eV above the 19 measured optical gaps, which excitons can lower, and differed from them by 32% in the median. Spin–orbit coupling was included in 24 of those tests."}, "notes": ["Whether the gap is direct is left open, since the calculated cell is nearly 4 copies of a smaller one, whose bands it folds together.", "For the gap with spin–orbit coupling, each band edge is moved as the coupling moves it in r²SCAN.", "Excitons absorb light below this gap: by some tens of meV in a covalent semiconductor, by up to several tenths of an eV in an oxide, and by 1 to 4 eV where molecular ions or separate groups, such as NO₂⁻ or VO₄³⁻, hold them."], "structure": {"cell": {"a": 11.717, "b": 11.62, "c": 4.187, "beta": 91.04}, "sites": [["Pb", "2a", 0, 0, 0], ["Pb", "2a", 0.4882, 0, 0.0007], ["Pb", "4b", 0.2388, 0.2431, 0.9941], ["Zr", "2a", 0.7169, 0, 0.5518], ["Zr", "4b", 0.4684, 0.2524, 0.5506], ["Ti", "2a", 0.2217, 0, 0.5313], ["O", "2a", 0.2031, 0, 0.1003], ["O", "2a", 0.697, 0, 0.0725], ["O", "4b", 0.0772, 0.3811, 0.5991], ["O", "4b", 0.085, 0.1171, 0.6028], ["O", "4b", 0.324, 0.1224, 0.5955], ["O", "4b", 0.3277, 0.3656, 0.5997], ["O", "4b", 0.4475, 0.2468, 0.0699]], "relaxed_in": "r²SCAN", "starting_structure": "a calculated one from the Open Quantum Materials Database"}, "values": {"band_gap_eV": 4.35, "gap_type": null, "least_direct_gap_eV": null, "numerical_error_eV": 0.25, "quasiparticle_weight_at_valence_top": 0.77, "quasiparticle_weight_at_conduction_bottom": 0.81, "gap_between_the_same_states_in_r²SCAN_eV": 3.36, "gap_between_the_same_states_with_bare_exchange_eV": 11.2, "band_gap_with_spin_orbit_eV": 4.1}, "ground_state": {"method": "r²SCAN", "program": "dft", "energy_above_hull_meV_per_atom": 34, "band_gap_eV": 3.36, "band_gap_with_spin_orbit_eV": 3.11, "magnetic_order": "none"}, "notes_on_the_results": {"notes": ["On 24 k-points, with the screening and the empty bands cut off at 100 eV, G₀W₀'s gap is an unconverged 4.00 eV between the final edge states. Extrapolating the mesh, from 8 and 24 points, changes that by 0.00 eV. The DFT code's own correction for the incomplete basis, taken from two further runs on that finer mesh, one without it and one with it and with the program's own choice of bands and screening cutoff, changes it by +0.35 eV. The numerical error is about ±0.25 eV, mostly from the basis. The basis's share of that error isn't measured for this crystal, but is taken as 40% of the correction, and at least 0.25 eV.", "The compact d levels of Ti converge very slowly with the basis in GW, so where they form a band edge, the gap rests on the DFT code's correction for that basis, and may be off by a few tenths of an eV. Its accuracy isn't established for Ti, where the error may be larger.", "As is usual, this G₀W₀ takes only the self-energy's diagonal, and linearises the quasiparticle equation. The weights Z are from the runs without the basis correction.", "The DFT code gives the quasiparticle levels and their correction for the basis, and our own scripts extrapolate them in k-points and interpolate them onto a denser mesh of k-points."]}, "run_times": {"this_property": ["G₀W₀@r²SCAN quasiparticle energies with their ground state (20 atoms, 8 k-points, 735 bands, 100 eV screening cutoff): 71 s on 4 vCPUs (AMD EPYC).", "G₀W₀@r²SCAN quasiparticle energies with their ground state (20 atoms, 24 k-points, 735 bands, 100 eV screening cutoff): 79 s on 16 vCPUs (AMD EPYC).", "r²SCAN single point with band energies, 2 runs (20 atoms, 40 k-points): 14 s (bands at 1 k-point) and 15 s (bands at 7 k-points) on 4 vCPUs (AMD EPYC).", "G₀W₀@r²SCAN quasiparticle energies without the basis correction, with their ground state (20 atoms, 24 k-points, 735 bands, 100 eV screening cutoff): 6.4 min on 4 vCPUs (Intel Xeon).", "G₀W₀@r²SCAN quasiparticle energies with the basis correction, with their ground state (20 atoms, 24 k-points, 500 bands, 101 eV screening cutoff): 8.3 min on 4 vCPUs (Intel Xeon).", "r²SCAN+SOC single point with band energies (20 atoms, 40 k-points, with a search for the band edges over many further k-points): 38 s on 16 vCPUs (AMD EPYC).", "Together these used 97 vCPU-minutes."]}}